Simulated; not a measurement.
{"formula": "Y8BiSb3Te4", "space_group": "R-3m", "property": "relaxed structure and formation energy", "method": {"name": "r²SCAN+rVV10", "program": "dft"}, "notes": ["A learned potential took the relaxation's first steps, and DFT finished it. No distortion of lower symmetry was looked for, except any that an order of spins or orbitals brings, so the crystal may be unstable against one.", "The values with spin–orbit coupling rest on a further run, with no atom moved. All the others leave it out.", "The hull is built from a list of measured and predicted phases of these elements, in the same method. Most of those were relaxed by a learned potential and then loosely by DFT, which in a few left the potential's cell as it was.", "In our tests the cohesive energies of 22 transition metals missed by 0.4 eV per atom on average, and a compound carries its elements' errors in proportion.", "Without spin–orbit coupling, which lowers free atoms of Tl, Pb, Bi and Po, the cohesive energy is too high.", "The states at the Fermi level are averaged over about 0.1 eV.", "A label such as Y1 counts that element's sites, in the structure's order.", "The formation energy is relative to hcp Y (ferromagnetic in r²SCAN+rVV10, unlike the real metal; the moments lower that metal by about 40 meV per Y atom), rhombohedral Bi, rhombohedral Sb and trigonal Te.", "Our list of phases has no other structure of this formula, so none was compared."], "values": {"formation_energy_eV_per_atom": -1.487, "energy_above_hull_meV_per_atom": 3, "cohesive_energy_eV_per_atom": 4.97, "band_gap_eV": 0.0, "states_at_fermi_level_per_eV_per_atom": 0.38, "unenhanced_sommerfeld_coefficient_mJ_per_K2_per_mol_of_atoms": 0.9, "density_g_per_cm3": 6.33, "volume_Å3_per_atom": 29.47, "magnetic_order": "none", "formation_energy_with_spin_orbit_eV_per_atom": -1.479, "band_gap_with_spin_orbit_eV": 0.0, "states_at_fermi_level_with_spin_orbit_per_eV_per_atom": 0.38, "dimensions_of_bonding": 3, "is_polar": false, "nearest_neighbours_Å": {"Y–Sb": 3.04, "Y–Bi": 3.08, "Y–Te": 3.1}, "neighbours": {"Y1": "3 Sb at 3.04 Å and 3 Te at 3.13 Å", "Y2": "2 Sb at 3.04 Å, 1 Bi at 3.08 Å and 3 Te (1 at 3.10 and 2 at 3.14 Å)", "Bi": "6 Y at 3.08 Å [octahedron]", "Sb": "6 Y at 3.04 Å [octahedron]", "Te1": "6 Y at 3.10 Å [TeY₆ octahedron]", "Te2": "6 Y (2 at 3.13 and 4 at 3.14 Å) [TeY₆ octahedron]"}, "lowest_mixture_of_other_formulas": [{"formula": "Y2SbTe", "space_group": "R-3m", "share_of_atoms": 0.75, "formation_energy_eV_per_atom": -1.527, "structure_is_by_analogy": true}, {"formula": "Y4Bi3Te", "space_group": "I4/mmm", "share_of_atoms": 0.167, "formation_energy_eV_per_atom": -1.272, "structure_is_from": "Alexandria"}, {"formula": "YTe", "space_group": "P6_3/mmc", "share_of_atoms": 0.083, "formation_energy_eV_per_atom": -1.578, "structure_is_by_analogy": true}], "energy_above_that_mixture_meV_per_atom": 3}, "structure": {"cell": {"a": 8.742, "c": 21.37}, "sites": [["Y", "6c", 0, 0, 0.2537], ["Y", "18h", 0.1647, 0.8353, 0.5862], ["Bi", "3a", 0, 0, 0], ["Sb", "9e", 0.5, 0, 0], ["Te", "3b", 0, 0, 0.5], ["Te", "9d", 0.5, 0, 0.5]], "relaxed_in": "r²SCAN+rVV10", "before_relaxation": {"source": "a calculated one from the Alexandria database", "space_group": "R-3m", "cell": {"a": 8.789, "c": 21.533}, "sites": [["Y", "6c", 0, 0, 0.254], ["Y", "18h", 0.1641, 0.8359, 0.5863], ["Bi", "3a", 0, 0, 0], ["Sb", "9e", 0.5, 0, 0], ["Te", "3b", 0, 0, 0.5], ["Te", "9d", 0.5, 0, 0.5]]}}, "notes_on_the_results": {"notes": ["Through its 3 Te, each Y shares edges with 3 Y, and corners with 9 Y (Y–Te–Y 88 to 180°). That count leaves out Bi and Sb.", "The YTe in the mixture lies 35 meV per atom below a measured form, which is in space group Fm-3m (COD 9008769).", "No lower state came from starting with parallel spins."], "on_the_method": {"known_error": "On compounds with a large volume per atom in our tests, it missed measured formation enthalpies by 0.06 eV per atom and volumes by 1.7% on average. Its competing phases and elements may have used any of our builds. Put on one zero, their energies agreed within 0.13 meV per atom in nine of ten, but about one magnetic run in fifty ended in another state."}}, "run_times": {"relaxation_and_ground_state": ["The learned potential PET-MAD, first guess at the structure, which DFT may not use (16 atoms): 14 s on 4 vCPUs (AMD EPYC).", "r²SCAN+rVV10 single point, 2 runs (16 atoms): 12 s (4×4×4 k-mesh, light settings) and 24 s (3×3×3 k-mesh, spin-polarised) on 4 vCPUs (AMD EPYC).", "r²SCAN+rVV10 single point, 3 runs (16 atoms): from 10 s (4×4×4 k-mesh, spin-polarised, light settings) to 24 s (8×8×8 k-mesh) on 16 vCPUs (AMD EPYC), summing to 44 s.", "r²SCAN+rVV10 relaxation (16 atoms, 108 k-points, 5 steps): 16 s on 16 vCPUs (AMD EPYC).", "r²SCAN+rVV10 single point with band energies (16 atoms, 98 k-points, bands at 60 k-points): 27 s on 16 vCPUs (AMD EPYC).", "r²SCAN+rVV10 single point with density of states (16 atoms, 50 k-points, 400-point k-mesh for the density of states): 16 s on 16 vCPUs (AMD EPYC).", "r²SCAN+rVV10+SOC single point with density of states (16 atoms, 50 k-points, 400-point k-mesh for the density of states): 50 s on 16 vCPUs (AMD EPYC).", "Together these used 44 vCPU-minutes."]}}